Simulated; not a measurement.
{"formula": "Ti5MoMn4", "space_group": "P4/mmm", "property": "electric field gradients and quadrupole couplings", "method": {"name": "r²SCAN", "program": "dft", "known_error": "In our tests on 74 crystals, none a known magnet or with a U, 83 quadrupole couplings lay typically 10% from the measured ones, but small ones can be far off, and in four salts with nearly degenerate d orbitals Fe's Mössbauer splittings were mostly 1.6 to 3 times too large."}, "notes": ["The gradients are for atoms at rest. Vzz is the tensor's principal value of largest size. A coupling is the size of eQVzz/h, for the isotope's tabulated quadrupole moment Q (Stone, IAEA, INDC(NDS)-0833, 2021). A site's number counts its element's sites in the structure's order.", "The gradients are those of the magnetic state, whose order, uneven filling of the orbitals or slight distortion can give a site a gradient or an asymmetry that the structure's symmetry forbids. Where it makes a site's atoms differ, the largest is given. An NQR line leaves out the hyperfine field of that order, which would split it.", "The remaining notes are on the crystal's structure and ground state.", "r²SCAN can give a metal moments that are too large, or that the real one lacks, and can choose the wrong order.", "r²SCAN's large moments on Mn made several metals' volumes over 5% too large in our tests."], "caution": "Some of these results are doubtful; see the notes after them.", "structure": {"cell": {"a": 3.153, "c": 15.162}, "sites": [["Ti", "1a", 0, 0, 0], ["Ti", "2g", 0, 0, 0.197], ["Ti", "2g", 0, 0, 0.4006], ["Mo", "1d", 0.5, 0.5, 0.5], ["Mn", "2h", 0.5, 0.5, 0.0994], ["Mn", "2h", 0.5, 0.5, 0.2932]], "relaxed_in": "r²SCAN", "starting_structure": "a calculated one from the Alexandria database"}, "values": {"sites": {"Ti1": {"Vzz_1e21_V_per_m2": -0.1, "asymmetry": 0.0, "isotope": "49Ti", "quadrupole_coupling_size_MHz": 0.572, "highest_NQR_line_MHz": 0.122}, "Ti2": {"Vzz_1e21_V_per_m2": 1.04, "asymmetry": 0.0, "isotope": "49Ti", "quadrupole_coupling_size_MHz": 6.21, "highest_NQR_line_MHz": 1.33}, "Ti3": {"Vzz_1e21_V_per_m2": 0.11, "asymmetry": 0.0, "isotope": "49Ti", "quadrupole_coupling_size_MHz": 0.651, "highest_NQR_line_MHz": 0.139}, "Mo": {"Vzz_1e21_V_per_m2": 3.79, "asymmetry": 0.0, "isotope": "95Mo", "quadrupole_coupling_size_MHz": 2.02, "highest_NQR_line_MHz": 0.605}, "Mn1": {"Vzz_1e21_V_per_m2": -0.79, "asymmetry": 0.0, "Vzz_axis": "along c (towards a neighbouring Mn)", "isotope": "55Mn", "quadrupole_coupling_size_MHz": 6.3, "highest_NQR_line_MHz": 1.89}, "Mn2": {"Vzz_1e21_V_per_m2": -1.03, "asymmetry": 0.0, "Vzz_axis": "along c (towards a neighbouring Mn)", "isotope": "55Mn", "quadrupole_coupling_size_MHz": 8.18, "highest_NQR_line_MHz": 2.45}}}, "ground_state": {"method": "r²SCAN", "program": "dft", "energy_above_hull_meV_per_atom": 21, "magnetic_order": "antiferromagnetic"}, "notes_on_the_results": {"notes": ["By Löwdin's projections, Mn1's d orbitals hold 5.83 electrons, and dxy + dx²−y² − (dxz + dyz)/2 − dz² is +0.04, with z along the axis of Vzz; Mn2's d orbitals hold 5.75 electrons, and dxy + dx²−y² − (dxz + dyz)/2 − dz² is +0.04, with z along the axis of Vzz. These counts move charge from anions to cations, so they compare only between sites with like neighbours, and to about 0.03 electron. A positive imbalance makes Vzz more positive, but uneven p orbitals, which aren't counted, often outweigh it.", "At Ti1, Ti2, Ti3 and Mo, a coarser mesh of k-points may change the gradient by up to a quarter, or by 0.04 × 10²¹ V/m² where it is small."]}, "run_times": {"this_property": ["r²SCAN single point with electric field gradients, 2 runs (20 atoms, spin-polarised): 78 s (288 k-points) and 2.9 min (784 k-points) on 16 vCPUs (AMD EPYC).", "r²SCAN single point (20 atoms, 288 k-points, spin-polarised): 97 s on 16 vCPUs (AMD EPYC).", "Together these used 94 vCPU-minutes."]}}